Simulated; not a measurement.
{"formula": "Na3TlCl6", "space_group": "P-31c", "property": "electric field gradients and quadrupole couplings", "method": {"name": "r²SCAN+rVV10", "program": "dft", "known_error": "In our tests on 74 crystals, 83 quadrupole couplings of various elements lay typically 10% from the measured ones, and within 25% four times in five, though small ones can be far off."}, "notes": ["The gradients are for atoms at rest. Vzz is the tensor's principal value of largest size. A coupling is the size of eQVzz/h, for the isotope's tabulated quadrupole moment Q (Stone, IAEA, INDC(NDS)-0833, 2021). A site's number counts its element's sites in the structure's order.", "Spin–orbit coupling is left out, which can move the gradients at and beside Tl. In our tests it moved some heavy elements' by next to nothing, and Bi's in Bi₂Se₃ by over half.", "We haven't compared a gradient at Tl with measurement, so the known error doesn't cover it.", "The remaining notes are on the crystal's structure and ground state.", "The gap of a halide in r²SCAN+rVV10 is typically 25 to 35% too narrow, by our tests."], "values": {"sites": {"Na1": {"Vzz_1e21_V_per_m2": -0.027, "asymmetry": 0.0, "isotope": "23Na", "quadrupole_coupling_size_MHz": 0.067, "highest_NQR_line_MHz": 0.034}, "Na2": {"Vzz_1e21_V_per_m2": 0.29, "asymmetry": 0.0, "isotope": "23Na", "quadrupole_coupling_size_MHz": 0.721, "highest_NQR_line_MHz": 0.36}, "Tl": {"Vzz_1e21_V_per_m2": -2.95, "asymmetry": 0.0}, "Cl": {"Vzz_1e21_V_per_m2": 12.1, "asymmetry": 0.18, "Vzz_axis": "towards a neighbouring Tl", "isotope": "35Cl", "quadrupole_coupling_size_MHz": 24.0, "highest_NQR_line_MHz": 12.1}}}, "structure": {"cell": {"a": 6.855, "c": 12.467}, "sites": [["Na", "2a", 0, 0, 0.25], ["Na", "4f", "1/3", "2/3", 0.5356], ["Tl", "2c", "1/3", "2/3", 0.25], ["Cl", "12i", 0.0401, 0.3529, 0.1247]], "relaxed_in": "r²SCAN+rVV10", "starting_structure": "a guess, made by putting other elements into another crystal's structure, and relaxing or resizing it with learned potentials"}, "ground_state": {"method": "r²SCAN+rVV10", "program": "dft", "energy_above_hull_meV_per_atom": 0, "magnetic_order": "none"}, "notes_on_the_results": {"notes": ["By Löwdin's projections, Cl's p orbital along the axis of Vzz holds 1.70 electrons, and the two across it 1.93 each on average. These counts move charge from anions to cations, so they compare only between sites with like neighbours, and to about 0.03 electron. In our tests such counts followed large changes of a gradient, but not always those of about 10%."]}, "run_times": {"this_property": ["r²SCAN+rVV10 single point with electric field gradients (20 atoms, 75 k-points): 38 s on 4 vCPUs (Intel Xeon).", "r²SCAN+rVV10 single point (20 atoms, 75 k-points): 48 s on 4 vCPUs (Intel Xeon).", "Together these used 5.7 vCPU-minutes."]}}